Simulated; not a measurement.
{"formula": "La2PdAl7", "space_group": "P-4m2", "property": "relaxed structure and formation energy", "method": {"name": "r²SCAN", "program": "dft", "known_error": "On alloys and other crystals with few anions or none in our tests, it missed measured formation enthalpies by 0.05 eV per atom and volumes by 1.5% on average. Its competing phases and elements may have used any of our builds. Put on one zero, their energies agreed within 0.13 meV per atom in nine of ten, but about one magnetic run in fifty ended in another state."}, "notes": ["A learned potential took the relaxation's first steps, and DFT finished it. No distortion of lower symmetry was looked for, except any that an order of spins or orbitals brings, so the crystal may be unstable against one.", "The hull is built from a list of measured and predicted phases of these elements, in the same method. Most of those were relaxed by a learned potential and then loosely by DFT, which in a few left the potential's cell as it was.", "In our tests the cohesive energies of 22 transition metals missed by 0.4 eV per atom on average, and a compound carries its elements' errors in proportion.", "The states at the Fermi level are averaged over about 0.1 eV.", "A label such as Al1 counts that element's sites, in the structure's order.", "The formation energy is relative to double hcp La, fcc Pd (ferromagnetic in r²SCAN, unlike the real metal; the moments lower that metal by about 10 meV per Pd atom) and fcc Al."], "structure": {"cell": {"a": 4.334, "c": 11.001}, "sites": [["La", "2g", 0, 0.5, 0.25], ["Pd", "1a", 0, 0, 0], ["Al", "1b", 0.5, 0.5, 0], ["Al", "1c", 0.5, 0.5, 0.5], ["Al", "1d", 0, 0, 0.5], ["Al", "2g", 0, 0.5, 0.641], ["Al", "2g", 0, 0.5, 0.8757]], "relaxed_in": "r²SCAN", "before_relaxation": {"source": "a calculated one from the Alexandria database", "space_group": "P-4m2", "cell": {"a": 4.332, "c": 11.074}, "sites": [["La", "2g", 0, 0.5, 0.2508], ["Pd", "1a", 0, 0, 0], ["Al", "1b", 0.5, 0.5, 0], ["Al", "1c", 0.5, 0.5, 0.5], ["Al", "1d", 0, 0, 0.5], ["Al", "2g", 0, 0.5, 0.6411], ["Al", "2g", 0, 0.5, 0.8738]]}}, "values": {"formation_energy_eV_per_atom": -0.557, "energy_above_hull_meV_per_atom": 54, "cohesive_energy_eV_per_atom": 4.27, "band_gap_eV": 0.0, "states_at_fermi_level_per_eV_per_atom": 0.32, "unenhanced_sommerfeld_coefficient_mJ_per_K2_per_mol_of_atoms": 0.75, "density_g_per_cm3": 4.61, "volume_Å3_per_atom": 20.66, "magnetic_order": "none", "dimensions_of_bonding": 3, "is_polar": false, "nearest_neighbours_Å": {"Al–Al": 2.56, "Pd–Al": 2.56, "La–Al": 3.29}, "neighbours": {"La": "14 Al (4 at 3.29, 4 at 3.36 and 6 at 3.50 Å) and 2 Pd at 3.50 Å", "Pd": "8 Al (4 at 2.56 and 4 at 3.06 Å) and 4 La at 3.50 Å [distorted cuboctahedron]", "Al1": "4 Al at 2.56 Å, 4 Pd at 3.06 Å and 4 La at 3.50 Å [distorted cuboctahedron]", "Al2 and Al3": "8 Al (4 at 2.66 and 4 at 3.06 Å) and 4 La at 3.50 Å [distorted cuboctahedron]", "Al4": "5 Al (1 at 2.58 and 4 at 2.66 Å) and 4 La at 3.29 Å", "Al5": "2 Pd at 2.56 Å, 3 Al (2 at 2.56 and 1 at 2.58 Å) and 4 La at 3.36 Å"}, "lowest_mixture_of_other_formulas": [{"formula": "LaAl3", "space_group": "P6_3/mmc", "share_of_atoms": 0.6, "formation_energy_eV_per_atom": -0.481, "structure_is_from": "the Materials Project"}, {"formula": "LaPd2Al5", "space_group": "Immm", "share_of_atoms": 0.4, "formation_energy_eV_per_atom": -0.754, "structure_is_by_analogy": true}], "energy_above_that_mixture_meV_per_atom": 33}, "notes_on_the_results": {"notes": ["The crystal lies 54 meV per atom above another structure of this formula, one built by analogy with a form of La₂NiAl₇, in space group I4_1md. That structure has a formation energy of −0.611 eV per atom and 20.7 Å³ per atom, and is listed with 20 atoms in its primitive cell. On its own mesh of k-points, that structure's gap is zero in r²SCAN.", "The relaxed crystal is itself among the listed phases, one from Alexandria.", "No lower state came from starting with parallel or opposed spins."]}, "run_times": {"relaxation_and_ground_state": ["The learned potential PET-MAD, first guess at the structure, which DFT may not use (10 atoms): 8 s on 4 vCPUs (Intel Xeon).", "r²SCAN single point, 9 runs: from 9 s (10 atoms, 144 k-points, light settings) to 43 s (20 atoms, 72 k-points, spin-polarised, light settings) on 4 vCPUs (AMD EPYC), summing to 3.5 min.", "r²SCAN single point, 2 runs (20 atoms, 72 k-points, spin-polarised, light settings): 17 s each on 16 vCPUs (AMD EPYC).", "r²SCAN relaxation (10 atoms, 196 k-points, 5 steps): 9 s on 16 vCPUs (AMD EPYC).", "r²SCAN single point with band energies (10 atoms, 256 k-points, bands at 121 k-points): 11 s on 16 vCPUs (AMD EPYC).", "Together these used 29 vCPU-minutes."]}}